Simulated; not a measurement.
{"material": "amorphous SiO₂/largely crystalline HfO₂ with an oxide layer of 50% Al and 50% Na", "family": "dipole layers between amorphous silica and largely crystalline hafnia", "design": {"dopant": "Na", "codopant": "Al", "share": 50}, "added_cations_1e14_per_cm2": {"Al": 3.63, "Na": 3.63}, "method": "Learned potentials made this structure. NEP89 quenched the two films, and PET-MAD relaxed them, and then, with every mass set to 25 u, melted the middle of the stack at 5000 K, held it at 3200 K for 4.5 ps, cooled it to 1400 K in 9 ps and then to 100 K, and relaxed it. r²SCAN at 500 eV (PAW, Γ point, dipole correction) then relaxed it for up to 12 steps, towards 0.12 eV/Å. Atoms tagged 0 stayed where the potentials put them, and those tagged 2 moved as one body. The undoped stacks' and crystalline oxides' values were calculated beforehand in the DFT code, with the same PAW files. A threshold shift is the vacuum step of a blank, which is the same stack with a layer of HfO₂, less this stack's.", "check_against_measurements": "This method missed its check: for six elements, differences between mean shifts were 0.32 V off, where 0.25 was allowed and predicting no change gives 0.44. That supports a large change's direction, and not its size. The other quantities are unchecked. Measured with Al alone, in other stacks: +40 mV for each 10¹⁴/cm² (Suarez-Segovia et al., IEEE Electron Device Letters), and +0.12 V for 0.56 nm of its oxide (Zheng et al., IEEE Transactions on Electron Devices, 2022). No measured shift was compared for Na.", "limits": "There is no silicon channel, gate metal or fixed charge, and the layer was put at the interface by hand. The potentials have no explicit long-range electrostatics. PET-MAD's energies favour large dipoles more than r²SCAN's do, so it probably exaggerates differences between layers. The slab's free faces can set its gap. The melt's height is fixed by an assumed volume for each oxide, which the added thickness mostly repeats.", "note": "This is one small glass. Its step scatters from glass to glass by 0.6 to 1.2 V, depending on the layer, so only the mean of many is a prediction. A state's shares are as the DFT code divides it among the atoms, and another division would give other shares.", "zero_of_the_shifts": "The blank only adds HfO₂ to HfO₂, which should shift nothing, yet its vacuum step lies 0.26 ± 0.05 V from that of the stack with no layer, for an unknown cause. So the zero of these shifts is unsure by about that much, and those from the blank were mostly more negative than the measured ones.", "threshold_shift_of_all_cells_V": {"mean": -0.811, "standard_error": 0.077, "cells": 125, "mean_from_the_stack_with_no_layer": -0.545}, "r2SCAN": {"vacuum_step_hafnia_less_silica_eV": -0.171, "slab_gap_eV": 3.86, "highest_filled_state_shares": {"O": 0.94, "Si": 0.0, "Hf": 0.04, "Na": 0.01, "Al": 0.01}, "lowest_empty_state_shares": {"O": 0.68, "Si": 0.23, "Hf": 0.03, "Na": 0.05, "Al": 0.01}, "threshold_shift_V": -1.422, "largest_force_left_eV_per_angstrom": 0.161, "dopants": {"Al": {"effective_coordination_number": 4.16, "oxygen_bond_angstrom": 1.78, "share_of_its_oxygens_on_Si": 0.5, "share_of_its_oxygens_on_Hf": 0.5}, "Na": {"effective_coordination_number": 4.44, "oxygen_bond_angstrom": 2.372, "share_of_its_oxygens_on_Si": 0.41, "share_of_its_oxygens_on_Hf": 0.71}}, "Si_O_Si_bridges": 43, "oxygens_on_one_Si": 10, "O_O_bonds": 0}, "structure_from_the_learned_potentials": {"cell_angstrom": [10.5, 10.5, 28.0], "elements": "O O O Si O O Si O O Si Si Si O O Si Si O Si O Si O Si Si Si O O Si O Si O O O Si Si O O Si O O Si O O Si O O O O O O O O O O Si O Si Si O O Si O O O O O O O O Si O O O O O O O Hf Hf Hf Hf Hf Hf O Hf O Hf O O O O Hf O Hf O O O Hf O O Hf O O O O O O Hf Hf O O O O Hf Hf O O O O O O O O O O Hf O O O O O Hf Hf Hf Hf O Hf O Hf O O O O O Hf O O O Na O O Al Al O Na O Na Al Al O Na", "tags": "1001000010000011101111011111001000101000010000101111001100011000011101012112222121111112122211222211221111112121212121112122212122112222121212211111111111111111", "positions_angstrom": [[2.154, 1.454, 14.941], [1.394, 6.51, 7.341], [8.62, 4.161, 5.084], [0.908, 6.413, 10.942], [8.257, 10.079, 8.623], [5.277, 7.773, 5.555], [3.845, 8.242, 6.123], [9.301, 0.424, 6.522], [4.813, 8.699, 9.661], [4.896, 7.31, 8.834], [1.675, 0.043, 8.709], [8.517, 4.153, 8.212], [9.757, 8.275, 7.255], [2.667, 0.768, 7.672], [8.057, 9.982, 10.303], [7.217, 2.433, 11.002], [6.153, 2.647, 12.159], [6.628, 7.547, 6.409], [4.608, 6.097, 9.838], [3.416, 0.996, 10.954], [4.073, 1.995, 9.858], [5.484, 10.077, 15.412], [4.367, 3.67, 6.126], [5.176, 9.053, 11.169], [9.196, 9.002, 10.969], [0.08, 4.967, 11.051], [8.922, 5.006, 10.965], [0.309, 7.323, 12.154], [2.022, 5.938, 5.958], [6.277, 7.185, 7.976], [6.764, 9.315, 11.049], [3.202, 4.806, 5.992], [3.911, 0.792, 6.662], [8.727, 9.536, 7.173], [6.515, 2.648, 9.515], [3.847, 7.892, 7.727], [9.219, 7.788, 12.099], [3.892, 2.138, 5.704], [4.679, 3.568, 7.716], [0.535, 7.675, 8.062], [0.061, 2.708, 6.252], [8.456, 3.512, 11.433], [7.195, 4.681, 5.754], [7.486, 8.92, 6.342], [1.434, 8.998, 8.305], [0.747, 5.16, 5.242], [8.715, 8.13, 13.544], [3.81, 9.864, 5.881], [0.366, 7.045, 9.559], [8.07, 1.023, 10.871], [4.344, 9.154, 14.736], [2.68, 1.794, 12.161], [7.202, 4.192, 7.292], [10.064, 4.243, 5.903], [8.444, 6.382, 11.656], [4.131, 6.258, 11.416], [5.148, 2.332, 8.644], [7.341, 6.294, 5.693], [0.371, 0.977, 8.508], [2.626, 2.369, 13.705], [2.195, 0.187, 10.225], [2.702, 7.331, 5.369], [9.688, 4.899, 7.355], [8.979, 2.593, 8.328], [5.714, 4.137, 5.276], [2.474, 6.224, 11.279], [4.715, 5.112, 12.317], [8.32, 5.075, 9.486], [9.943, 1.676, 7.377], [4.668, 7.722, 11.996], [5.21, 1.019, 7.658], [4.441, 10.423, 11.6], [9.985, 0.888, 22.916], [1.156, 6.797, 17.087], [8.062, 4.834, 17.309], [1.236, 3.281, 20.9], [2.988, 4.698, 21.382], [1.236, 2.036, 22.488], [8.242, 7.28, 22.491], [9.836, 5.876, 17.028], [6.488, 4.699, 21.381], [8.004, 3.37, 18.751], [4.007, 3.068, 14.116], [8.282, 8.402, 18.814], [8.28, 9.795, 17.36], [10.074, 0.35, 17.377], [6.479, 9.694, 19.316], [8.247, 8.53, 20.909], [3.207, 6.314, 15.123], [1.238, 5.809, 21.101], [9.989, 9.944, 21.394], [1.239, 8.53, 20.908], [1.31, 3.384, 18.781], [10.058, 9.704, 19.287], [9.992, 8.577, 22.871], [2.987, 8.579, 22.864], [8.237, 2.033, 22.486], [2.985, 3.331, 22.857], [3.039, 9.664, 19.186], [6.449, 6.014, 16.904], [9.986, 3.329, 22.862], [4.736, 0.56, 21.098], [6.713, 2.63, 17.069], [6.95, 9.523, 15.095], [4.155, 2.313, 17.213], [4.611, 7.408, 16.917], [4.664, 8.549, 18.678], [3.027, 5.928, 17.114], [4.739, 5.813, 21.093], [9.84, 7.155, 18.769], [6.485, 3.33, 22.852], [3.06, 4.277, 19.254], [2.985, 9.947, 21.39], [6.816, 0.711, 17.892], [2.992, 6.136, 22.91], [6.445, 4.574, 19.304], [8.239, 0.557, 21.102], [10.024, 4.301, 18.99], [1.357, 3.419, 13.699], [8.763, 1.575, 18.404], [2.987, 0.89, 22.913], [5.518, 1.135, 15.122], [1.235, 0.558, 21.103], [4.734, 3.286, 20.898], [6.487, 9.948, 21.39], [6.33, 1.937, 19.379], [6.489, 6.136, 22.909], [6.623, 7.272, 18.455], [8.243, 3.281, 20.9], [8.24, 5.81, 21.098], [0.779, 2.858, 15.666], [4.897, 3.322, 18.728], [4.736, 2.036, 22.482], [4.74, 7.283, 22.488], [9.988, 6.134, 22.914], [9.989, 4.696, 21.386], [1.055, 1.794, 17.701], [1.239, 7.281, 22.492], [1.037, 9.516, 17.152], [6.49, 8.578, 22.862], [4.846, 4.833, 17.225], [4.738, 8.535, 20.906], [6.485, 0.89, 22.91], [1.231, 8.29, 18.68], [6.176, 3.973, 14.819], [6.228, 6.892, 15.015], [10.134, 4.565, 15.524], [0.329, 2.624, 11.707], [8.484, 7.167, 16.286], [1.772, 4.201, 16.985], [7.672, 7.985, 14.911], [4.51, 7.468, 15.103], [3.029, 7.158, 18.796], [8.168, 3.166, 15.279], [5.234, 10.004, 17.109], [1.323, 5.734, 14.052], [5.382, 3.801, 13.27], [5.266, 2.735, 15.809], [9.802, 1.573, 15.751], [2.908, 0.419, 16.878]]}, "structure_after_r2SCAN": {"cell_angstrom": [10.5, 10.5, 28.0], "elements": "O O O Si O O Si O O Si Si Si O O Si Si O Si O Si O Si Si Si O O Si O Si O O O Si Si O O Si O O Si O O Si O O O O O O O O O O Si O Si Si O O Si O O O O O O O O Si O O O O O O O Hf Hf Hf Hf Hf Hf O Hf O Hf O O O O Hf O Hf O O O Hf O O Hf O O O O O O Hf Hf O O O O Hf Hf O O O O O O O O O O Hf O O O O O Hf Hf Hf Hf O Hf O Hf O O O O O Hf O O O Na O O Al Al O Na O Na Al Al O Na", "tags": "1001000010000011101111011111001000101000010000101111001100011000011101012112222121111112122211222211221111112121212121112122212122112222121212211111111111111111", "positions_angstrom": [[1.992, 1.702, 14.824], [1.394, 6.51, 7.341], [8.62, 4.161, 5.084], [0.871, 6.408, 10.903], [8.257, 10.079, 8.623], [5.277, 7.773, 5.555], [3.845, 8.242, 6.123], [9.301, 0.424, 6.522], [4.809, 8.7, 9.656], [4.896, 7.31, 8.834], [1.675, 0.043, 8.709], [8.517, 4.153, 8.212], [9.757, 8.275, 7.255], [2.667, 0.768, 7.672], [8.047, 9.98, 10.302], [7.22, 2.418, 10.96], [6.101, 2.587, 12.06], [6.628, 7.547, 6.409], [4.603, 6.093, 9.806], [3.395, 1.024, 10.947], [4.069, 2.003, 9.84], [5.573, 10.339, 15.262], [4.367, 3.67, 6.126], [5.152, 9.066, 11.169], [9.177, 9.004, 10.969], [0.042, 4.968, 11.006], [8.888, 5.022, 10.954], [0.306, 7.329, 12.114], [2.022, 5.938, 5.958], [6.277, 7.185, 7.976], [6.74, 9.337, 11.043], [3.202, 4.806, 5.992], [3.911, 0.792, 6.662], [8.727, 9.536, 7.173], [6.535, 2.638, 9.464], [3.847, 7.892, 7.727], [9.221, 7.795, 12.099], [3.892, 2.138, 5.704], [4.679, 3.568, 7.716], [0.535, 7.675, 8.062], [0.061, 2.708, 6.252], [8.418, 3.526, 11.412], [7.195, 4.681, 5.754], [7.486, 8.92, 6.342], [1.434, 8.998, 8.305], [0.747, 5.16, 5.242], [8.794, 8.122, 13.566], [3.81, 9.864, 5.881], [0.302, 7.038, 9.53], [8.08, 1.025, 10.839], [4.392, 9.491, 14.548], [2.641, 1.88, 12.098], [7.202, 4.192, 7.292], [10.064, 4.243, 5.903], [8.426, 6.403, 11.642], [4.077, 6.272, 11.362], [5.148, 2.332, 8.644], [7.341, 6.294, 5.693], [0.371, 0.977, 8.508], [2.603, 2.542, 13.614], [2.193, 0.188, 10.219], [2.702, 7.331, 5.369], [9.688, 4.899, 7.355], [8.979, 2.593, 8.328], [5.714, 4.137, 5.276], [2.441, 6.272, 11.169], [4.599, 5.058, 12.188], [8.29, 5.085, 9.471], [9.943, 1.676, 7.377], [4.639, 7.719, 11.976], [5.21, 1.019, 7.658], [4.41, 10.437, 11.585], [9.935, 1.399, 22.658], [1.109, 7.223, 16.884], [8.051, 5.234, 17.094], [1.186, 3.792, 20.642], [2.939, 5.21, 21.123], [1.186, 2.547, 22.229], [8.192, 7.792, 22.233], [9.824, 6.272, 16.973], [6.438, 5.211, 21.122], [7.935, 3.785, 18.543], [4.087, 2.998, 14.028], [8.231, 8.886, 18.52], [8.171, 10.277, 17.042], [9.977, 0.778, 17.055], [6.467, 10.223, 19.057], [8.197, 9.041, 20.65], [3.183, 6.704, 14.97], [1.188, 6.32, 20.842], [9.939, 10.456, 21.136], [1.19, 9.042, 20.649], [1.277, 3.802, 18.548], [9.965, 10.216, 18.998], [9.942, 9.088, 22.612], [2.937, 9.09, 22.606], [8.187, 2.545, 22.228], [2.936, 3.842, 22.598], [2.982, 10.154, 18.931], [6.365, 6.37, 16.994], [9.936, 3.841, 22.603], [4.687, 1.072, 20.839], [6.559, 3.231, 16.976], [6.952, 9.736, 14.736], [4.108, 2.598, 17.046], [4.579, 7.743, 16.795], [4.614, 8.975, 18.498], [2.966, 6.342, 16.967], [4.689, 6.324, 20.834], [9.829, 7.629, 18.641], [6.435, 3.841, 22.593], [3.006, 4.762, 18.99], [2.936, 10.458, 21.132], [6.694, 1.187, 17.566], [2.942, 6.647, 22.651], [6.354, 5.102, 18.995], [8.19, 1.068, 20.843], [10.016, 4.78, 18.726], [1.487, 3.751, 13.542], [8.656, 2.05, 18.026], [2.937, 1.402, 22.654], [5.879, 1.427, 15.346], [1.185, 1.07, 20.844], [4.685, 3.798, 20.639], [6.437, 10.459, 21.131], [6.315, 2.404, 19.171], [6.439, 6.648, 22.65], [6.522, 7.746, 18.434], [8.193, 3.792, 20.641], [8.19, 6.321, 20.839], [0.722, 3.287, 15.465], [4.85, 3.722, 18.496], [4.686, 2.548, 22.223], [4.69, 7.794, 22.229], [9.938, 6.646, 22.655], [9.939, 5.207, 21.127], [0.927, 2.235, 17.46], [1.189, 7.793, 22.234], [0.931, 9.93, 16.875], [6.44, 9.09, 22.603], [4.737, 5.168, 16.944], [4.688, 9.046, 20.647], [6.435, 1.401, 22.652], [1.166, 8.763, 18.452], [6.165, 4.18, 14.557], [6.229, 7.127, 14.996], [10.118, 5.027, 15.357], [0.296, 2.707, 11.758], [8.409, 7.661, 16.406], [1.729, 4.614, 16.772], [7.661, 8.194, 14.871], [4.538, 7.784, 14.974], [2.947, 7.625, 18.616], [8.156, 3.711, 15.17], [5.217, 10.228, 16.911], [1.234, 6.212, 14.054], [5.374, 3.813, 13.096], [5.246, 3.097, 15.659], [9.725, 2.029, 15.44], [2.83, 0.755, 16.726]]}, "run_times": ["melt and quench of 2 cells with the learned potential PET-MAD, 64 runs (160 atoms): 2,497 to 6,176 s each on 4 vCPUs (AMD EPYC, Intel Xeon).", "r²SCAN relaxation, 125 runs (160 atoms): 102 to 936 s each on 16 vCPUs (AMD EPYC, Intel Xeon).", "HSE06 single point, 4 runs (160 atoms): 386 to 855 s each on 16 vCPUs (AMD EPYC, Intel Xeon)."]}